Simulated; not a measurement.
{"formula": "V3WO4(PO4)4", "space_group": "P2", "property": "magnetic moments under pressure", "method": {"name": "r²SCAN+U+rVV10 (U = 1 eV on V and 3 eV on W), from cells of slightly less and more volume with the shape and atoms relaxed, at 0 K", "program": "dft", "known_error": "In our tests of r²SCAN on three strongly magnetic metals, the net moment's fall with pressure was within 12% of the measured one in two of them, but three times too small in YFe₂, and in 29 crystals whose d ln m/d ln V was 1 or more, another meta-GGA found no magnetic order in half, and typically differed by a factor of two in the rest."}, "notes": ["The values leave out spin–orbit coupling.", "The remaining notes are on the crystal's structure and ground state.", "r²SCAN+U+rVV10 can choose the wrong magnetic order, or give one to a crystal that really has none.", "A U can give moments to a compound with one d electron that really has none, as it does the metal SrVO₃, and VO₂, whose ions really pair."], "caution": "Some of these results are doubtful; see the notes after them.", "values": {"log_moment_slope_with_log_volume": 0.04, "hydrostatic_bulk_modulus_GPa": 52.1}, "structure": {"cell": {"a": 6.087, "b": 4.145, "c": 12.179, "beta": 90}, "sites": [["V", "1a", 0, 0, 0], ["V", "2e", 0.5004, 0.4032, 0.2467], ["W", "1b", 0, 0.9993, 0.5], ["P", "1c", 0.5, 0.705, 0], ["P", "1d", 0.5, 0.6893, 0.5], ["P", "2e", 0.0027, 0.6967, 0.2461], ["O", "1a", 0, 0.3806, 0], ["O", "1b", 0, 0.4149, 0.5], ["O", "2e", 0.0483, 0.9182, 0.6508], ["O", "2e", 0.0523, 0.9205, 0.1504], ["O", "2e", 0.1966, 0.4909, 0.776], ["O", "2e", 0.1991, 0.4949, 0.2792], ["O", "2e", 0.2988, 0.9171, 0.975], ["O", "2e", 0.3038, 0.9204, 0.4748], ["O", "2e", 0.4434, 0.4917, 0.599], ["O", "2e", 0.4461, 0.4933, 0.0988], ["O", "2e", 0.5003, 0.0206, 0.2495]], "relaxed_in": "r²SCAN+U+rVV10 (U = 1 eV on V and 3 eV on W)", "starting_structure": "a calculated one from the Materials Project"}, "ground_state": {"method": "r²SCAN+U+rVV10", "program": "dft", "energy_above_hull_meV_per_atom": 8, "magnetic_order": "ferromagnetic", "kind_of_order_is_decided_in_this_method": false}, "notes_on_the_results": {"notes": ["Those differ slightly, which adds to the error of any difference between the runs, and can by itself fail a check.", "With 2% less and more volume (steps of 0.02 in ln V), and the shape and atoms relaxed, in the same magnetic order, the pressure changes by +1.15 and −0.93 GPa, which is a bulk modulus of 52.1 GPa. Each 1% of volume changes a by 0.13%, b by 0.73% and c by 0.14%, and the angles too.", "The integral of the spin density's size, which is 0.06 μB per atom, changes by −0.09% when squeezed and by +0.09% when stretched, so d ln m/d ln V is 0.04. The net moment doesn't change.", "Its elastic constants didn't settle whether the structure is mechanically stable, and these results are for it with its symmetry kept.", "The remaining notes are on the crystal's structure and ground state.", "The magnetic order is undecided, since the lowest states are too close to rank with confidence.", "The ground state's Fermi level lies less than 0.1 eV above a gap of about 1.8 eV, with 1 electron between them for every 28 atoms, and less than 0.1 eV below a gap of about 0.4 eV, with 1 hole between them for every 28 atoms. A functional without exact exchange, or a high symmetry, can spread out a carrier that the real crystal traps.", "The crystal comes out as a metal with its U, which suits insulators: a U favours moments, and an order of charges or orbitals that would open a gap can be missed."]}, "run_times": {"this_property": ["r²SCAN+U+rVV10 relaxation in a fixed cell, 8 runs (28 atoms, 280 k-points, spin-polarised): from 1.7 min (2 steps) to 4.5 min (8 steps) on 16 vCPUs (AMD EPYC), summing to 23 min.", "r²SCAN+U+rVV10 relaxation in a fixed cell (28 atoms, 280 k-points, spin-polarised, 12 steps): 26 min on 16 vCPUs (AMD EPYC).", "Together these used 13 vCPU-hours."]}}